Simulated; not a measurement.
{"property": "core-level binding energies and their shifts (XPS)", "surface": "4H-SiC(000-1), with one H on each top C atom", "species": "The face's own top atoms, with nothing added.", "structure_from": "r²SCAN+rVV10 in our DFT code relaxed it.", "series": ["Core levels of the H-ended close-packed faces of group IV, changing the crystal"], "slab": "The slab was cut from the bulk crystal, with 4 bilayers and an H-capped back. The lowest bilayer and its H are held. Here its cell has 48 Si, 48 C and 24 H in all, on 0.98 nm². It ends on a hexagonally stacked bilayer, which is one of this polytype's two sorts of terrace.", "definition": "A binding energy is the energy that takes one electron out of that atom's core shell, with the other electrons relaxed and the nuclei held, as in the main line of an X-ray photoelectron spectrum (XPS). It counts from the clean face's vacuum level, with the substrate's own lines held where they are on the clean face, as spectra are aligned in practice. A measured spectrum counts from the sample's Fermi level, and so lies several eV lower, so it's the distances between the lines here, the substrate's included, that compare with one. A shift is this line less the other, so that a positive one is a higher binding energy. Its initial-state part is the change in the depth of the shell's Kohn–Sham level without a hole, and its final-state part is the rest, which is negative where the hole is better screened. Satellites, multiplets and vibrations are left out.", "method": "Plane-wave PAW DFT in VASP 6.6.1, in r²SCAN, HSE06 and PBEsol, all on that one structure, with a cutoff of 450 eV, real-space projectors, Gaussian smearing of 0.05 eV, the Γ point, and the Coulomb kernel cut off across the vacuum. The PAW files are Si_GW, C and H. Each energy is the difference of two self-consistent total energies, with and without the hole (ΔSCF). The hole is spherical and has no spin, and the rest of the core is frozen. The runs have no spin. The electron leaves the slab. Our own classical correction turns the thin slab, with a hole in every cell, into a thick solid with one hole. It treats the hole as a charge in a layered dielectric (after Komsa and Pasquarello, Phys. Rev. Lett. 110, 095505, 2013), whose permittivity is the slab's own answer to a field in r²SCAN. With a hole the bands' fillings are held, with few or no empty bands, so VASP's warnings of too few bands and of their order are expected. The energy is minimised until a step gains under 3 meV, or for at most 16 steps (twice, if those still gain over 30), in PBEsol from the ground state's orbitals, and then in each other functional from the last one's. That aims at the state which grows out of the ground state, though where the hole pulls an empty level down, electrons can drift into it. Charges are Bader's, from critic2, and count the hole's own. They're only a rough guide to a shift, since a hole makes its atom's basin swell, and the border between two atoms of one element moves easily. A bond here is a distance within about 0.4 Å of the sum of two covalent radii.", "scale": "The calculation gives only differences, so each functional is made to match one measured line of each element, which no shift depends on: C 1s at 290.84 eV in CH4 gas (as given by Wang and Chong, 2025); Si 2p3/2 at 107.1 eV in SiH4 gas (our estimate from the 107.3 eV that Ozaki et al., 2016 give for Si 2p, which we take for the doublet's centre).", "known_errors": "Our lab check was on bare and ended faces of Si, Ge, diamond and SiC, small organic molecules on Si and Ge, and bare III–V faces. r²SCAN missed 31 measured shifts between two lines of one element in one sample by 0.12 eV on average, or 25% of their mean size (HSE06 by 0.12 eV and PBEsol by 0.14 eV), and by 0.6 at most, and had the right sign in 24 of the 25 of 0.2 eV or more. It missed 6 distances between lines of unlike elements by 0.17 eV on average, or 0.06% (HSE06 by 0.16 eV and PBEsol by 0.24 eV), and by 0.3 at most. In a change of those from one species or surface to another it missed by 0.23 eV, or 25% of the changes' mean size. That met our own marks. On the molecules by which we chose the PAW files, r²SCAN's shifts differed on average from those of all-electron PySCF, whose whole core relaxes, by 0.05 eV for C (1%; 10 molecules; 0.03 eV in the final-state part alone) and 0.18 eV for Si (7%; 6 molecules; 0.11 eV in the final-state part alone). In tests on a few insulators and semiconductors, a line moved by 0.03 eV on average and 0.16 at most with the holes twice as far apart, at the same coverage (21 holes, in PBEsol); by 0.03 eV on average and 0.10 at most with a thicker slab (9 holes, in PBEsol); by 0.01 eV on average and 0.08 at most with a finer k-mesh (15 holes, in PBEsol); by 0.03 eV on average and 0.13 at most with a cutoff of 600 eV and exact projectors (9 holes, in r²SCAN). Between our thin slabs of one compound, the distance of the substrate's own lines from each other varies by up to about 0.4 eV (0.7 in SrTiO₃). A line also depends on its structure: bonds 0.02 Å shorter moved one molecule's Hf 4f by 0.22 eV.", "substrate": {"about": "Its own lines are of a hole on one atom near the clean slab's middle, which is only 4 Å under its outermost atoms, moved by their initial-state shifts to the mean of that element's atoms there.", "binding_energy_eV": {"Si 2p3/2": {"r²SCAN": 103.43, "HSE06": 103.45, "PBEsol": 103.44}, "C 1s": {"r²SCAN": 285.88, "HSE06": 285.97, "PBEsol": 286.14}}, "electronic_permittivity_in_the_slab's_middle_in_r²SCAN": 6.6}, "lines": [{"line": "C 1s", "atom": "C1", "which_is": "C bonded to H and 3 Si", "atoms_like_it_with_itself": 12, "bond_lengths_ang": {"H": [1.1], "Si": [1.87, 1.87, 1.87]}, "height_over_the_clean_face's_outermost_heavy_atom_ang": 0.0, "binding_energy_eV": {"r²SCAN": 286.5, "HSE06": 286.56, "PBEsol": 286.7}, "shifts": [{"from": "the substrate's own line", "eV": {"r²SCAN": 0.62, "HSE06": 0.59, "PBEsol": 0.56}, "initial-state_part_in_r²SCAN_eV": 0.22, "final-state_part_in_r²SCAN_eV": 0.4}], "in_r²SCAN": {"bader_charge_without_and_with_the_hole_e": [-2.1, -2.03], "correction_for_the_hole's_images_already_included_eV": 3.0}}, {"line": "Si 2p3/2", "atom": "Si2", "which_is": "Si bonded to 4 C", "atoms_like_it_with_itself": 12, "bond_lengths_ang": {"C": [1.87, 1.87, 1.87, 1.89]}, "height_over_the_clean_face's_outermost_heavy_atom_ang": -0.6, "binding_energy_eV": {"r²SCAN": 103.62, "HSE06": 103.64, "PBEsol": 103.64}, "shifts": [{"from": "the substrate's own line", "eV": {"r²SCAN": 0.19, "HSE06": 0.19, "PBEsol": 0.2}, "initial-state_part_in_r²SCAN_eV": -0.07, "final-state_part_in_r²SCAN_eV": 0.26}], "in_r²SCAN": {"bader_charge_without_and_with_the_hole_e": [2.77, 1.72], "correction_for_the_hole's_images_already_included_eV": 2.94}}], "agreement_of_the_functionals": {"shifts_whose_sign_they_agree_on": 2, "shifts_whose_sign_they_disagree_on": 0, "their_mean_span": "0.04 eV, or 9% of the shifts' mean size"}, "structure": {"about": "In Å, with z along the outward normal. The atoms with lines are numbered, and the slab's nearest atoms follow.", "cell_ang": [[10.652, 0.0, 0.0], [-5.326, 9.225, 0.0], [0.0, 0.0, 21.0]], "atoms": ["C1 0.00 0.00 0.00", "Si2 -0.89 1.54 -0.60", "H 0.00 0.00 1.10", "Si -0.89 -1.54 -0.60", "Si 1.77 0.00 -0.60", "C -2.66 1.54 0.00", "C 0.00 3.07 0.00", "C -0.89 1.54 -2.49", "H -2.66 1.54 1.10", "H 0.00 3.07 1.10", "C -0.89 -1.54 -2.49", "C 1.78 0.00 -2.49", "Si -3.55 0.00 -0.60", "C 2.66 1.54 0.00", "C -2.66 -1.54 0.00", "C 2.66 -1.54 0.00", "Si -2.66 1.54 -3.12", "Si 0.00 0.00 -3.12", "Si 0.00 3.07 -3.12", "Si -3.55 3.07 -0.60", "Si -0.89 4.61 -0.60", "Si 1.77 3.08 -0.60", "C 0.00 -3.07 0.00", "H 2.66 1.54 1.10", "H -2.66 -1.54 1.10", "H 0.00 -3.07 1.10"]}, "run_times": ["the ground state of a slab in VASP, in PBEsol and then r²SCAN and then HSE06, with its answer to a field (120 atoms): 1,142 s on 16 vCPUs (AMD EPYC).", "a core hole of a slab in VASP, in PBEsol and then r²SCAN and then HSE06, 4 runs (120 atoms): 318 to 469 s each on 16 vCPUs (AMD EPYC)."]}